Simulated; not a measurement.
{"step": "RuF5* → RuF4* + F*", "covered_by": "CH3*, 6 in the cell, or 5.6 a nm²", "face": "RuAl(100)", "about": "Part of a network of reactions for the thermal atomic layer deposition of RuAl on itself. The slab was cut from the crystal at rev-vdW-DF2's lattice (a = 2.993 Å), and is 8.8 Å thick, with its lowest 57% of atoms held and Al outermost. In rev-vdW-DF2 it had the lowest surface energy of 8 endings of 5 low-index faces that aren't polar, each in its smallest cell, at chemical potentials midway between those of the film's equilibria with its two neighbouring solids. In rev-vdW-DF2's tests of this slab with Cl, CO and an adatom, a finer k-mesh than the energies' moved an energy of adsorption by up to 0.02 eV (0.9%), a wider cell (where the site was the same) by 0.02 eV (0.9%), and more held layers by 0.02 eV (1.2%), where the percentages are of those energies' mean size.", "method": "Plane-wave PAW DFT in our DFT code. rev-vdW-DF2 made the structures and vibrations, from starts that learned potentials proposed, and r²SCAN+rVV10, optB88-vdW and RPBE are single points on those structures. optB88-vdW is close kin to rev-vdW-DF2, so their agreement shows little. RPBE has no dispersion, so it binds large fragments too weakly, to the slab and to each other. A star marks what is adsorbed. Energies are electronic, with no zero-point energy unless they say so. PET-MAD ran with D3 dispersion. The slab is Al48Ru36, with its lowest 48 atoms held, in a cell of 1.07 nm² by 25 Å, with a dipole correction. Its k-mesh is 2×2 shifted for structures and 3×3 for energies, which are extrapolated from a Gaussian smearing of 0.2 eV. Each energy had a search for lower electronic states. rev-vdW-DF2's also tested for a magnet, and the other methods have spin only where it found one. In a bond or a structure the slab's atoms are marked (s) and the layer's (l), and z is from the slab's highest atom under the layer alone. Atoms count as bonded within 1.22 times the sum of their covalent radii plus 0.1 Å, and hollows of different stacking aren't told apart. Wavenumbers are with the slab held still, so by the reduced mass the stretch of a bond to one of its atoms is too low, by up to about half where that atom is much the lighter. The layer is held still too, so the stretch of a heavy atom's bond to one of its light atoms can be several times too low. The layer's copies are spectators, and whatever the equation names is added to them. Every structure has that same count, which stay whole on the slab but are arranged anew, and its energy is taken against the layer alone, as its own search arranged it, which needn't be the lowest way. What is added can squeeze the spectators into the rest of a small cell, which can cost more than on a wide face at this coverage. Only a metal atom that is added, bare or in a complex, may bond to spectators, and not if one of its ligands is their like. Any other bond to one counts as another species, and so as another step. Whether such a layer would form, or last at a process's temperature, isn't tested here. Each reactant and product is at its lowest found, in a cell of its own with the whole layer. But RuF5* was sought by landing the free molecule, so a lower form may lie behind a barrier. A path may pass through such a form, and the values still count from the given one.", "the_layer_alone_in_rev-vdW-DF2": {"copies_by_their_bonds": {"C to 1 Al": 6}}, "search": "The learned potential PET-MAD began 18 scans and 40 guesses with the bonds half made, tried tops in 112 further arrangements of the spectators, and refined the lowest. DFT tried 3 of its lowest paths, and a lower one may exist. Moves between sites, of the spectators too, are taken to be faster than the step.", "known_errors": ["Against 15 barriers of small molecules on Ru, Rh, Ir and NiAl, derived from measurements (three are those of functionals that match molecular beams, one of them RPBE), the mean absolute error was 0.41 eV (46% of the mean size) in rev-vdW-DF2, 0.50 (55%) in r²SCAN+rVV10, 0.35 (39%) in optB88-vdW and 0.16 (18%) in RPBE. On average rev-vdW-DF2 put the 7 from the gas 0.56 eV (77%) too low, the 5 splittings on the surface 0.29 eV (31%) too low and the 3 recombinations 0.28 eV (22%) too high. In rev-vdW-DF2, 29 differences between them of over 0.2 eV (0.87 on average) were 58% off, and 86% had the right sign. So rev-vdW-DF2 missed our pass mark (0.2 eV and 25%, with differences under 50% off and 85% right in sign). RPBE met it. Trends between faces are barely tested. No measured case had a halogen, a precursor or a large ligand, or was on Mo or a silicide.", "In all 26 whole reactions that were checked against tabulated enthalpies (of metal halides, carbonyls and RuO₄), all four methods put the way from the gaseous precursor to the film too far uphill, by a mean 1.6 to 1.9 eV a molecule (47% to 57% of the mean size). Their spread doesn't show this error, and how it's shared among the steps is unknown.", "That check is of clean faces. Among spectators only two values were checked, water's binding among O on Ru and CO's barrier to burning among O on Rh (with 0.44 of a layer, against the measured 0.5), and the mean absolute error was 0.18 eV (20% of the mean size) in rev-vdW-DF2, 0.33 (37%) in r²SCAN+rVV10, 0.18 (21%) in optB88-vdW and 0.27 (30%) in RPBE. These are too few for a pass.", "A lower arrangement may exist. A fragment that is no step's reactant has seldom had such a start.", "Of 161 random states and tops on covered faces, a search twice as long from another seed found one lower by over 0.1 eV for 29 (18%), by 1.12 eV at most, and only a higher one for 25. It found one for 1 of the 2 that had none.", "In 14 random cases with no spin in the narrower cells, VASP's r²SCAN+rVV10 gave the saddles' heights over their two ends within 0.008 eV of this program's on average (1.0% of their mean size), and 0.04 eV at worst."], "outcome": "The top is a saddle that was converged on DFT's forces, with a negative curvature along its mode. DFT relaxations from its two sides gave the structures before and after it. Those could stop at 0.05 eV/Å, so either may be a shelf and no true minimum.", "top_above_the_reactants_eV": {"covered": {"rev-vdW-DF2": 0.57, "r²SCAN+rVV10": 0.69, "optB88-vdW": 0.54, "RPBE": 0.54, "range": "0.15 eV, 26% of their mean size (0.15 eV without RPBE)"}, "clean": {"rev-vdW-DF2": 0.65, "r²SCAN+rVV10": 0.72, "optB88-vdW": 0.62, "RPBE": 0.56}}, "top_above_the_free_molecule_eV": {"covered": {"rev-vdW-DF2": -6.79, "r²SCAN+rVV10": -7.05, "optB88-vdW": -7.09, "RPBE": -4.93, "range": "2.16 eV, 33% of their mean size (0.30 eV without RPBE)", "signs": "agree"}, "clean": {"rev-vdW-DF2": -8.28, "r²SCAN+rVV10": -8.49, "optB88-vdW": -8.57, "RPBE": -7.21}}, "top_above_the_products_eV": {"covered": {"rev-vdW-DF2": 2.18, "r²SCAN+rVV10": 2.33, "optB88-vdW": 2.22, "RPBE": 2.03, "range": "0.30 eV, 14% of their mean size (0.15 eV without RPBE)"}, "clean": {"rev-vdW-DF2": 2.47, "r²SCAN+rVV10": 2.52, "optB88-vdW": 2.51, "RPBE": 2.39}}, "reaction_energy_eV": {"covered": {"rev-vdW-DF2": -1.6, "r²SCAN+rVV10": -1.65, "optB88-vdW": -1.67, "RPBE": -1.49, "range": "0.18 eV, 11% of their mean size (0.07 eV without RPBE)", "signs": "agree"}, "clean": {"rev-vdW-DF2": -1.83, "r²SCAN+rVV10": -1.8, "optB88-vdW": -1.89, "RPBE": -1.83}}, "rise_of_the_top_from_the_clean_face_eV": {"rev-vdW-DF2": 1.49, "r²SCAN+rVV10": 1.43, "optB88-vdW": 1.48, "RPBE": 2.28, "range": "0.85 eV, 51% of their mean size (0.06 eV without RPBE)", "signs": "agree"}, "rates": {"about": "By transition-state theory, at kT/h over the highest in free energy of the top and the two sides, with no tunnelling, diffusion or count of equivalent paths. Where two fragments meet, a constant is per site, and is to be multiplied by both coverages. The adsorbate's atoms vibrate harmonically on a rigid slab, with imaginary modes and those under 50 cm⁻¹ raised to that, which understates the entropy of what is loosely bound. They leave out the layer's own vibrations and the entropy of its arrangements.", "°C": [200, 300, 400], "forward": {"rev-vdW-DF2_zero_point_change_to_the_top_eV": -0.04, "rev-vdW-DF2_prefactor_over_the_top_at_300_°C_per_s": "1.4e+13", "log10_rate_constant_per_s": {"rev-vdW-DF2": [7.4, 8.4, 9.2], "r²SCAN+rVV10": [6.1, 7.4, 8.3], "optB88-vdW": [7.7, 8.7, 9.4], "RPBE": [7.8, 8.8, 9.4], "range": [1.7, 1.4, 1.1], "range_without_RPBE": [1.6, 1.3, 1.1]}}, "backward": {"rev-vdW-DF2_zero_point_change_to_the_top_eV": -0.03, "rev-vdW-DF2_prefactor_over_the_top_at_300_°C_per_s": "8.5e+12", "log10_rate_constant_per_s": {"rev-vdW-DF2": [-10.0, -6.0, -3.1], "r²SCAN+rVV10": [-11.7, -7.4, -4.3], "optB88-vdW": [-10.4, -6.3, -3.4], "RPBE": [-8.4, -4.7, -2.0], "range": [3.3, 2.7, 2.3], "range_without_RPBE": [1.7, 1.4, 1.2]}}, "from_the_gas": {"about": "Of an ideal gas that is trapped at every collision, and then either leaves or takes this step, on 15 sites a nm². It assumes a free way to where the path begins, which may be a ready hole in the layer, so the real chance may be orders of magnitude lower.", "collisions_per_site_and_s_at_10_Pa": [5800.0, 5200.0, 4800.0], "log10_chance_per_collision_if_the_way_in_is_free": {"rev-vdW-DF2": [0.0, 0.0, 0.0], "r²SCAN+rVV10": [0.0, 0.0, 0.0], "optB88-vdW": [0.0, 0.0, 0.0], "RPBE": [0.0, 0.0, 0.0], "range": [0.0, 0.0, 0.0], "range_without_RPBE": [0.0, 0.0, 0.0]}}}, "in_rev-vdW-DF2": {"apart": {"RuF5*": "Ru to 4 Al and 1 Ru; F to 1 Al (×4)", "RuF4*": "Ru to 4 Al and 1 Ru; F to 1 Al (×4)", "F*": "F to 1 Al"}, "along_the_path": {"before": {"eV_against_the_top_on_the_structures_mesh": -0.56, "parting_Ru1–F3_Å": 2.09, "bonded": "Ru to 4 Al and 1 Ru; F to 1 Al (×4)"}, "top": {"eV_against_the_top_on_the_structures_mesh": 0.0, "parting_Ru1–F3_Å": 2.67, "bonded": "Ru to 4 Al and 1 Ru; F to 1 Al (×3); F to 2 Al"}, "after": {"eV_against_the_top_on_the_structures_mesh": -1.59, "parting_Ru1–F3_Å": 4.44, "bonded": "Ru to 4 Al and 1 Ru; F to 1 Al (×5)"}}, "at_the_top": {"bonds_to_the_slab_Å": {"Ru1–Al(s)": [2.53, 2.73, 2.78, 2.99], "Ru1–Ru(s)": [3.1], "F2–Al(s)": [1.78], "F3–Al(s)": [1.8, 2.38], "F5–Al(s)": [1.78], "F6–Al(s)": [1.78]}, "own_bonds_Å": {"Ru1–F2": 2.09, "Ru1–F4": 1.91, "Ru1–F5": 2.11, "Ru1–F6": 2.07}, "bader_charge_e": -3.13, "bader_charges_e": {"Ru1": 0.7, "F2": -0.79, "F3": -0.89, "F4": -0.56, "F5": -0.81, "F6": -0.79}, "work_function_eV": {"the_layer_alone": 4.9, "with_it": 6.11}, "wavenumbers_cm-1": "196i 72 81 110 130 153 161 168 175 208 365 369 397 433 445 466 476 580", "to_the_nearest_spectators_Å": ["F3–H(l) 2.38", "F2–H(l) 2.62", "F6–C(l) 2.93"], "structure_Å": "Ru1 0.00 0.00 1.53; F2 0.57 -2.01 1.53; F3 -1.24 2.35 1.26; F4 -0.13 0.45 3.38; F5 2.07 0.43 1.58; F6 -1.99 -0.59 1.59; Ru(s) 0.11 -0.30 -1.55; Al(s) -0.37 1.80 -0.21; Al(s) 2.19 0.16 -0.17; Al(s) -1.99 -0.75 -0.18; Al(s) 0.53 -2.38 -0.20; Al(s) -2.68 3.38 -0.32; H(l) -1.51 4.53 2.19; H(l) -0.58 -4.18 2.46; C(l) -3.50 -3.05 2.00"}}, "doubts": ["The barrier to getting through the layer from the gas has no estimate here, and may be what limits this step.", "Some of these results are doubtful; see the notes after them."], "notes_on_the_results": {"doubts": ["On PET-MAD 50 of 112 starts of RuF5* on the clean face broke up, so it may split as it lands. Its state is only the lowest that stayed whole."]}, "run_times": ["a search for a fragment's layers with the learned potential PET-MAD (140 atoms): 3,608 s on 16 vCPUs (AMD EPYC).", "anneals by molecular dynamics, and relaxations with a learned potential, and not DFT (108 atoms): 121 s on one shared H100.", "relaxations with a learned potential, and not DFT (108 atoms): 1 s on one shared H100.", "rev-vdW-DF2 relaxation of a slab in our DFT code, 5 runs (108 atoms): 53 to 259 s each on 16 vCPUs (AMD EPYC, Intel Xeon).", "rev-vdW-DF2 single point on a slab in our DFT code, with a search for lower electronic states, 3 runs (108 to 114 atoms): 84 to 288 s each on 16 vCPUs (AMD EPYC, Intel Xeon).", "a search for a fragment's poses with the learned potential PET-MAD (90 atoms): 1,112 s on 16 vCPUs (Intel Xeon).", "a search for a step's saddles with the learned potential PET-MAD, 2 runs (90 to 114 atoms): 669 to 2,125 s each on 16 vCPUs (AMD EPYC).", "a search for a fragment's poses among spectators with the learned potential PET-MAD (114 atoms): 1,274 s on 16 vCPUs (AMD EPYC).", "rev-vdW-DF2 search for a saddle and its ends in our DFT code, with the learned potential PET-MAD choosing the steps (114 atoms): 2,545 s on 16 vCPUs (Intel Xeon).", "r²SCAN+rVV10 single point on a slab in our DFT code, with a search for lower electronic states, 2 runs (108 to 114 atoms): 163 to 344 s each on 16 vCPUs (AMD EPYC, Intel Xeon).", "optB88-vdW single point on a slab in our DFT code, with a search for lower electronic states, 2 runs (108 to 114 atoms): 47 to 107 s each on 16 vCPUs (AMD EPYC, Intel Xeon).", "RPBE single point on a slab in our DFT code, with a search for lower electronic states, 2 runs (108 to 114 atoms): 37 to 60 s each on 16 vCPUs (AMD EPYC, Intel Xeon).", "rev-vdW-DF2 force constants of an adsorbate by finite differences in our DFT code (114 atoms): 770 s on 16 vCPUs (Intel Xeon)."]}